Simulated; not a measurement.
{"formula": "C11H22N2S4", "space_group": "P2_1", "property": "spin–orbit splittings at the band edges", "method": {"name": "r²SCAN with spin–orbit coupling", "program": "dft", "known_error": "In our tests on 11 semiconductors with no atom heavier than tellurium, r²SCAN's split-off energies were typically 5% under the measured ones (in Carrier and Wei, arXiv:cond-mat/0403409), while its gaps are usually too narrow, and its spin splittings have had only one test against measurement (Sakano et al., arXiv:1205.3005)."}, "notes": ["The bands, and so the gap, were made self-consistent with spin–orbit coupling, with no atom moved.", "Coordinates of k are in the reciprocal axes of the conventional cell.", "The remaining notes are on the crystal's structure and ground state.", "In a crystal of molecules, the gap in r²SCAN+rVV10 was typically 35 to 45% narrower than by G₀W₀ in our tests."], "structure": {"cell": {"a": 9.356, "b": 7.345, "c": 11.011, "beta": 99.22}, "sites": [["C", "2a", 0.0492, 0, 0.0693], ["C", "2a", 0.092, 0.7245, 0.5655], ["C", "2a", 0.1688, 0.8351, 0.3446], ["C", "2a", 0.1954, 0.943, 0.1396], ["C", "2a", 0.2465, 0.153, 0.3167], ["C", "2a", 0.2662, 0.57, 0.7654], ["C", "2a", 0.3306, 0.2429, 0.7765], ["C", "2a", 0.3385, 0.4214, 0.0496], ["C", "2a", 0.4092, 0.1759, 0.352], ["C", "2a", 0.4251, 0.4519, 0.946], ["C", "2a", 0.4514, 0.2033, 0.703], ["H", "2a", 0.0025, 0.6877, 0.4937], ["H", "2a", 0.0354, 0.4128, 0.9048], ["H", "2a", 0.0233, 0.1411, 0.0886], ["H", "2a", 0.0485, 0.987, 0.9703], ["H", "2a", 0.0547, 0.7898, 0.6437], ["H", "2a", 0.1923, 0.1853, 0.3945], ["H", "2a", 0.2157, 0.7999, 0.1229], ["H", "2a", 0.2043, 0.2474, 0.2429], ["H", "2a", 0.2239, 0.218, 0.7224], ["H", "2a", 0.2573, 0.5276, 0.0507], ["H", "2a", 0.2831, 0.023, 0.1117], ["H", "2a", 0.2821, 0.2908, 0.0382], ["H", "2a", 0.3388, 0.1521, 0.856], ["H", "2a", 0.4105, 0.4203, 0.1379], ["H", "2a", 0.4331, 0.3157, 0.3824], ["H", "2a", 0.4533, 0.0848, 0.4269], ["H", "2a", 0.445, 0.061, 0.6744], ["H", "2a", 0.4417, 0.2885, 0.621], ["H", "2a", 0.4652, 0.1499, 0.2741], ["H", "2a", 0.4709, 0.5888, 0.9505], ["H", "2a", 0.4422, 0.7264, 0.2422], ["H", "2a", 0.5141, 0.3543, 0.9518], ["N", "2a", 0.2039, 0.9693, 0.2725], ["N", "2a", 0.3364, 0.4292, 0.825], ["S", "2a", 0.1056, 0.6317, 0.293], ["S", "2a", 0.1787, 0.5138, 0.615], ["S", "2a", 0.2003, 0.8922, 0.504], ["S", "2a", 0.2645, 0.7802, 0.8238]], "relaxed_in": "r²SCAN+rVV10", "starting_structure": "a measured one from the Crystallography Open Database"}, "values": {"r²SCAN_gap_without_the_coupling_eV": 3.24, "r²SCAN_gap_with_the_coupling_eV": 3.24, "valence_top_at": "near k = (0, 0.08, 0.5)", "conduction_bottom_at": "zone-boundary point k = (0.5, 0, −0.5)", "valence_spin_splitting_meV": 3, "valence_spin_splitting_coefficient_α_eV_Å": "under 0.05", "conduction_spin_splitting_meV": 0, "conduction_spin_splitting_coefficient_α_eV_Å": "under 0.05"}, "ground_state": {"method": "r²SCAN+rVV10", "program": "dft", "energy_above_hull_meV_per_atom": 116, "magnetic_order": "none"}, "notes_on_the_results": {"notes": ["Without the coupling, neither edge is a threefold level that lies clear of the other bands, so no split-off energy is given.", "Spins at the valence edge: the band's two branches lie 2.7 meV apart. The edge lies 0.071 Å⁻¹ from the zone-boundary point k = (0, 0, 0.5), where time reversal makes them meet, and under 1 meV higher than the band there. Near that point they have no splitting that is linear in k, or one with a coefficient under 0.05 eV Å. The fit gives about 0.019, which is too small to be resolved here.", "Spins at the conduction edge: the band's two branches lie within 1 meV of each other. Near the zone-boundary point k = (0.5, 0, −0.5) they have no splitting that is linear in k, or one with a coefficient under 0.05 eV Å.", "The remaining notes are on the crystal's structure and ground state.", "Its volume ends 7% smaller than in the measured structure from which it began. The calculation leaves out thermal and zero-point expansion."]}, "run_times": {"this_property": ["r²SCAN single point, 2 runs (78 atoms): 12 s (18 k-points) and 20 s (60 k-points) on 16 vCPUs.", "r²SCAN single point with band energies, 2 runs (78 atoms, 18 k-points): 18 s (bands at 22 k-points) and 24 s (bands at 44 k-points) on 16 vCPUs (AMD EPYC).", "r²SCAN+SOC single point with band energies (78 atoms, 18 k-points, with a search for the band edges over many further k-points): 2.2 min on 16 vCPUs (AMD EPYC).", "Together these used 55 vCPU-minutes."]}}